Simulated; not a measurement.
{"formula": "Ti2Pd2AlSb", "space_group": "I-42d", "property": "self-trapping of a carrier as a small polaron", "of": {"carrier": "hole"}, "method": {"name": "r²SCAN supercell at one k-point, searched from several distortions in PBEsol, with the carrier's self-interaction avoided by taking its energy from an orbital of the distorted, neutral cell and its forces from a run with a twentieth of it", "program": "VASP 6.6.1, with our DFT code for the permittivities", "known_error": "In 34 cases in oxides and halides, of which only three were free holes, it agreed with measurement on whether a carrier traps itself."}, "notes": ["The supercell has 60 atoms, and its images lie 11.4 Å apart. In that cell, at one mean-value k-point, away from Γ, VASP relaxed three starting distortions with PBEsol, in which none bound the hole, and then the likeliest of them with r²SCAN. In r²SCAN, at that k-point, the undistorted cell's highest filled orbital is 72% on Ti and 23% on Pd, counting only what lies within spheres about the atoms.", "A starting distortion around a single atom was calculated for Ti, Pd and Sb, and for no other element.", "The values leave out spin–orbit coupling.", "The remaining notes are on the crystal's structure and ground state.", "In an intermetallic compound, boride, carbide or silicide of a transition metal, the gap in r²SCAN can be too wide as well as too narrow."], "values": {"trapping_energy_eV": 0.0}, "structure": {"cell": {"a": 6.075, "c": 12.145}, "sites": [["Ti", "8c", 0, 0, 0.2448], ["Pd", "8d", 0.2383, 0.25, 0.125], ["Al", "4a", 0, 0, 0], ["Sb", "4b", 0, 0, 0.5]], "relaxed_in": "r²SCAN", "starting_structure": "a calculated one from the Open Quantum Materials Database"}, "ground_state": {"method": "r²SCAN", "program": "our DFT code", "energy_above_hull_meV_per_atom": 59, "magnetic_order": "none"}, "notes_on_the_results": {"notes": ["No self-trapped hole was found. From the likeliest starting structure it spread too far to count as localised in both functionals, even when the forces that it exerts on the atoms were artificially increased. So the trapping energy is given as 0. A large polaron, wider than the cell, isn't ruled out."]}, "run_times": {"this_property": ["Our DFT code, r²SCAN single point (12 atoms, 75 k-points): 6 s on 4 vCPUs (AMD EPYC).", "Our DFT code, r²SCAN DFPT Γ-point phonons, permittivity and Born charges with their ground state (12 atoms, 200 k-points, further k-points of its own for the field's response): 2.5 min on 16 vCPUs (Intel Xeon)."]}}